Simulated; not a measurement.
{"formula": "Ag4AuZn8", "space_group": "Pmm2", "property": "orbital make-up of the electronic states", "method": {"name": "r²SCAN, with Löwdin's projections of the states", "program": "our DFT code", "known_error": "In our tests on 61 crystals, our DFT code and VASP agreed within 0.05 eV on a centre and 1 point on a share nine times in ten, but another choice of orbitals often changes a share by 10 to 60% of itself, and typically moves a centre by 0.1 eV, or by 0.3 for an early metal's d and 0.7 for a metal's p."}, "notes": ["Our DFT code projects the states on free atoms' orbitals, made orthogonal by Löwdin's method, and our own script averages over energy, so counts and shares are approximate.", "A shell's centre is the mean energy of the middle 80% of its filled states, over all its element's atoms, and its marks are the means around their 10% and 90% points. Its count includes its share of the bonds, so a formally empty shell has one too.", "In our tests against measurement (in arXiv:1505.05245 and arXiv:2007.11150), r²SCAN put the d states of Zn and Cd 1.6 to 3.2 eV too high.", "Energies are from the Fermi level, and states are counted down to −12 eV, or −17 for Zn 3d. A shell may have gaps between its marks, so its centre is a mean and needn't be a level. Weight in a distant band can pull a mark far out, and the centre too.", "Densities of states are of both spins, and are converged to about 5%, except beside narrow peaks and in dips. Those at the Fermi level are averaged over about 0.1 eV, so beside a steep edge they take in its tail.", "These states are calculated without spin–orbit coupling, which would split Au 5d."], "caution": "Some of these results are doubtful; see the notes after them.", "values": {"filled_shells": {"Ag 4d": {"electrons_per_atom": 9.9, "centre_eV": -5.42, "lower_mark_eV": -7.0, "upper_mark_eV": -4.2}, "Au 5d": {"electrons_per_atom": 9.8, "centre_eV": -4.91, "lower_mark_eV": -6.7, "upper_mark_eV": -3.5}, "Zn 3d": {"electrons_per_atom": 10.0, "centre_eV": -7.89, "lower_mark_eV": -8.4, "upper_mark_eV": -7.1}}, "states_at_the_fermi_level_per_eV_per_atom": 0.21, "mean_states_per_eV_per_atom_in_ranges_from_the_fermi_level": {"−1.5 to 0 eV": 0.26, "−0.3 to 0 eV": 0.22, "0 to 0.3 eV": 0.2, "0 to 1.5 eV": 0.23}, "shares_at_the_fermi_level_percent": {"Ag 4d": 4, "Au 5d": 2, "Zn 3d": 1, "the rest": 93}, "states_at_the_fermi_level_per_eV_per_atom_of_its_element": {"Ag 4d": 0.031, "Au 5d": 0.044, "Zn 3d": 0.004}}, "structure": {"cell": {"a": 2.988, "b": 4.341, "c": 15.594}, "sites": [["Ag", "1a", 0, 0, 0], ["Ag", "1b", 0, 0.5, 0.1367], ["Ag", "1c", 0.5, 0, 0.4128], ["Ag", "1d", 0.5, 0.5, 0.623], ["Au", "1a", 0, 0, 0.7169], ["Zn", "1a", 0, 0, 0.2722], ["Zn", "1a", 0, 0, 0.5558], ["Zn", "1b", 0, 0.5, 0.4582], ["Zn", "1b", 0, 0.5, 0.8165], ["Zn", "1c", 0.5, 0, 0.1398], ["Zn", "1c", 0.5, 0, 0.856], ["Zn", "1d", 0.5, 0.5, -0.0333], ["Zn", "1d", 0.5, 0.5, 0.295]], "relaxed_in": "r²SCAN", "starting_structure": "a calculated one from the Alexandria database"}, "ground_state": {"method": "r²SCAN", "program": "our DFT code", "energy_above_hull_meV_per_atom": 63, "magnetic_order": "none"}, "notes_on_the_results": {"notes": ["Within 1.5 eV of the Fermi level the density of states, per eV and atom and averaged over about 0.1 eV, is highest (0.31) at the lower end of that range. Within 1.5 eV of the Fermi level it is lowest (0.20) at +0.50 eV.", "The rest of the states lies in shells that aren't named, such as most elements' outer s, or in no orbital, as between the atoms. At the Fermi level it is so large that the named shells are a poor description. Most metals' empty p shells aren't projected on, so their neighbours' counts and shares take in part of that weight.", "The remaining notes are on the crystal's structure and ground state.", "The crystal's relaxation moved far from the starting structure."]}, "run_times": {"this_property": ["Our DFT code, r²SCAN single point with density of states (13 atoms, 288 k-points, 1,650-point k-mesh for the density of states): 51 s on 16 vCPUs (AMD EPYC)."]}}